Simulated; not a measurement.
{"material": "amorphous SiO₂/largely crystalline HfO₂ with an oxide layer of Tc, at 10.9×10¹⁴ cations/cm²", "family": "thinner and thicker dipole layers between amorphous silica and largely crystalline hafnia", "design": {"dopant": "Tc", "codopant": null, "share": 50, "cations": 12}, "added_cations_1e14_per_cm2": {"Tc": 10.88}, "method": "Learned potentials made this structure. NEP89 quenched the two films, and PET-MAD relaxed them, and then, with every mass set to 25 u, melted the middle of the stack at 5000 K, held it at 3200 K for 4.5 ps, cooled it to 1400 K in 9 ps and then to 100 K, and relaxed it. r²SCAN at 500 eV (PAW, Γ point, dipole correction) then relaxed it for up to 12 steps, towards 0.12 eV/Å. Atoms tagged 0 stayed where the potentials put them, and those tagged 2 moved as one body. The undoped stacks' and crystalline oxides' values were calculated beforehand in the DFT code, with the same PAW files. A threshold shift is the vacuum step of a blank, which is the same stack with a layer of HfO₂, less this stack's. In trials with Tc alone, at eight cations a cell, no chain of bonds joined the silica to the hafnia in 8 of 11 cells. The shift of such a cell is that of two separate faces with the oxide between them, and not of a bonded gate stack. The blank's layer has as many cations as this one. What HSE06 adds to the blank is taken from a blank with eight. No cell was tested for whether bonds still join the silica to the hafnia.", "check_against_measurements": "At this dose the method failed its check. With La, Al and Y, mean shifts from the blank were 0.37 V off, where predicting no shift gives 0.29, though the three came out in the measured order. From the stack with no layer, which wasn't the check's zero, they were 0.20 V off. The measured values were interpolated or scaled from other doses, and the other elements and quantities are unchecked at this one. No measured shift was compared for Tc.", "limits": "There is no silicon channel, gate metal or fixed charge, and the layer was put at the interface by hand. The potentials have no explicit long-range electrostatics. PET-MAD's energies favour large dipoles more than r²SCAN's do, so it probably exaggerates differences between layers. The slab's free faces can set its gap. The melt's height is fixed by an assumed volume for each oxide, which the added thickness mostly repeats.", "note": "This is one small glass. Its step scatters from glass to glass by 0.6 to 1.2 V, depending on the layer, so only the mean of many is a prediction. A state's shares are as the DFT code divides it among the atoms, and another division would give other shares.", "zero_of_the_shifts": "The blank only adds HfO₂ to HfO₂, which should shift nothing, yet its vacuum step lies 0.41 ± 0.05 V from that of the stack with no layer, for an unknown cause. So the zero of these shifts is unsure by about that much, and those from the blank were mostly more negative than the measured ones.", "left_out_of_the_mean_because": "the gap was under 0.2 eV", "r2SCAN": {"vacuum_step_hafnia_less_silica_eV": -1.255, "slab_gap_eV": 0.025, "highest_filled_state_shares": {"O": 0.31, "Si": 0.0, "Hf": 0.04, "Tc": 0.65}, "lowest_empty_state_shares": {"O": 0.49, "Si": 0.0, "Hf": 0.0, "Tc": 0.51}, "threshold_shift_V": -0.144, "largest_force_left_eV_per_angstrom": 0.712, "dopants": {"Tc": {"effective_coordination_number": 3.8, "oxygen_bond_angstrom": 1.721, "share_of_its_oxygens_on_Si": 0.04, "share_of_its_oxygens_on_Hf": 0.3}}, "Si_O_Si_bridges": 46, "oxygens_on_one_Si": 4, "O_O_bonds": 1}, "structure_from_the_learned_potentials": {"cell_angstrom": [10.5, 10.5, 35.0], "elements": "O Si O O O Si Si Si Si O O Si O O Si O O Si O O O Si O O O O O Si Si Si O O O O O Si O Si O Si O O O Si Si O O O Si Si O O Si O Si O O O O O O Si O O Si O O O O O O Si Hf O O Hf O Hf O Hf O O Hf O Hf O O O O O Hf Hf Hf O O Hf O O O Hf O Hf O Hf O O O O Hf Hf Hf Hf O Hf O O O Hf O O O O O Hf O Hf O O O O Hf O O O O Hf O O O O O Hf O O O O O Tc Tc O O O Tc O O O O O Tc O O O O O O Tc O O O O O O O Tc O O Tc Tc O O Tc O O O O Tc O O Tc O O O O O O O Tc O", "tags": "000101101000011110101101111000110100010111000001100111101000011001010111222211211122221111112221221122221111221112222112212122111112211121222211111111111111111111111111111111111111111111111111111111", "positions_angstrom": [[9.705, 2.914, 5.111], [5.353, 4.503, 6.522], [2.316, 9.972, 5.635], [6.188, 3.563, 10.413], [0.91, 6.389, 7.451], [9.18, 6.119, 11.666], [6.145, 0.587, 13.004], [0.956, 6.766, 5.852], [1.498, 7.156, 11.438], [6.154, 0.969, 7.717], [7.594, 1.298, 5.549], [10.492, 2.656, 8.261], [0.578, 3.699, 7.166], [7.552, 8.514, 10.094], [4.914, 2.64, 10.865], [1.487, 7.292, 9.814], [2.51, 10.372, 10.026], [9.18, 1.547, 5.887], [5.548, 10.01, 9.717], [6.654, 5.392, 6.142], [1.154, 3.814, 11.536], [0.788, 9.949, 11.6], [1.204, 1.643, 8.639], [10.018, 10.204, 12.588], [8.025, 6.811, 12.563], [5.365, 1.698, 12.105], [9.103, 4.521, 11.822], [7.882, 5.614, 7.148], [3.874, 9.891, 6.172], [2.011, 6.292, 8.637], [0.124, 6.631, 12.108], [6.38, 6.183, 9.817], [5.508, 2.968, 6.004], [2.612, 6.015, 11.751], [10.183, 0.298, 5.538], [0.75, 9.684, 6.101], [4.953, 0.424, 5.469], [7.689, 7.092, 9.425], [9.308, 1.839, 7.486], [2.476, 4.568, 10.999], [0.06, 10.004, 10.129], [3.745, 3.648, 11.31], [0.666, 5.363, 5.029], [6.073, 1.426, 6.151], [3.725, 6.947, 6.334], [9.153, 5.271, 6.303], [5.13, 4.514, 8.143], [2.28, 4.871, 9.391], [10.126, 3.444, 11.192], [10.303, 4.247, 5.844], [4.221, 5.457, 5.877], [9.941, 3.356, 9.59], [1.14, 0.065, 9.042], [7.959, 0.423, 10.817], [6.314, 4.657, 9.246], [3.804, 10.355, 7.736], [9.742, 2.073, 11.888], [2.442, 7.147, 5.398], [4.506, 8.368, 6.097], [0.769, 9.697, 7.734], [0.193, 8.203, 5.635], [6.802, 9.779, 10.681], [6.184, 9.671, 12.189], [7.91, 7.113, 7.798], [4.909, 0.551, 8.686], [1.625, 8.639, 12.05], [7.689, 4.542, 8.369], [4.422, 1.826, 9.553], [3.37, 6.848, 7.931], [2.013, 0.574, 11.282], [9.013, 6.462, 10.099], [8.85, 0.782, 12.149], [0.924, 6.534, 29.533], [0.916, 2.532, 27.964], [0.924, 5.057, 28.149], [4.422, 1.28, 29.545], [9.577, 7.168, 17.322], [2.624, 9.992, 24.567], [2.674, 5.383, 29.965], [0.932, 2.274, 25.794], [4.437, 3.486, 24.304], [5.002, 6.927, 18.956], [6.172, 3.943, 28.439], [6.174, 0.132, 29.971], [0.921, 1.277, 29.544], [7.92, 10.31, 28.15], [1.297, 3.608, 16.764], [2.588, 3.63, 26.266], [6.48, 6.478, 25.348], [7.089, 4.829, 14.424], [4.518, 7.566, 25.712], [4.64, 2.276, 25.878], [7.923, 6.533, 29.535], [4.419, 7.78, 27.957], [0.922, 10.312, 28.143], [0.966, 7.448, 25.874], [2.671, 2.574, 29.919], [7.918, 2.533, 27.959], [7.844, 10.404, 16.102], [6.028, 6.248, 20.671], [6.175, 7.823, 29.912], [7.922, 1.281, 29.543], [4.423, 10.308, 28.156], [2.672, 3.941, 28.443], [0.924, 8.789, 24.354], [0.977, 0.818, 24.321], [2.729, 6.423, 26.087], [1.78, 3.73, 19.955], [6.172, 9.195, 28.44], [9.672, 9.198, 28.429], [7.828, 7.828, 25.846], [2.742, 4.889, 24.642], [4.293, 4.918, 20.426], [4.423, 6.528, 29.54], [2.666, 7.826, 29.91], [9.665, 2.577, 29.921], [7.918, 7.783, 27.95], [7.815, 9.27, 22.161], [1.663, 7.176, 21.62], [9.674, 5.388, 29.963], [4.422, 5.057, 28.15], [2.997, 1.122, 25.696], [9.673, 7.828, 29.9], [6.037, 4.822, 24.201], [4.419, 2.529, 27.96], [2.671, 9.194, 28.435], [7.933, 2.287, 18.563], [7.929, 3.877, 24.446], [9.502, 1.198, 25.847], [6.156, 8.822, 26.366], [7.864, 2.496, 25.874], [9.674, 0.133, 29.961], [6.173, 5.381, 29.963], [9.693, 8.929, 26.304], [9.758, 3.734, 26.268], [9.867, 10.137, 24.633], [2.668, 0.131, 29.964], [4.262, 8.871, 24.278], [7.922, 5.06, 28.147], [0.925, 7.782, 27.946], [6.169, 2.574, 29.914], [9.671, 3.945, 28.444], [9.446, 6.407, 25.656], [5.89, 10.094, 22.11], [8.971, 0.706, 22.991], [4.149, 9.92, 20.003], [6.14, 3.75, 26.352], [6.73, 6.355, 13.823], [3.048, 3.868, 21.058], [6.569, 2.179, 20.979], [9.285, 2.693, 16.161], [8.507, 0.069, 20.502], [9.861, 4.908, 24.5], [7.116, 4.733, 19.73], [0.846, 8.912, 19.642], [2.171, 6.639, 18.722], [5.232, 2.815, 18.71], [7.566, 7.161, 19.178], [2.502, 2.815, 15.539], [3.782, 4.988, 17.211], [9.967, 6.473, 19.985], [9.671, 4.488, 18.4], [0.981, 5.96, 24.451], [3.614, 7.668, 16.607], [2.605, 8.92, 26.31], [4.321, 9.458, 21.59], [7.093, 7.63, 21.631], [3.663, 2.335, 21.376], [6.504, 2.269, 16.254], [9.771, 8.606, 21.91], [8.148, 8.981, 24.141], [5.451, 0.337, 14.441], [1.532, 1.831, 14.579], [10.22, 3.066, 17.489], [0.671, 0.858, 21.191], [0.047, 1.717, 18.43], [0.348, 7.759, 20.75], [3.637, 6.552, 17.864], [4.335, 6.047, 24.279], [9.35, 5.288, 22.987], [6.696, 2.986, 19.502], [2.478, 4.573, 22.547], [6.184, 5.162, 22.324], [5.221, 6.318, 13.1], [2.927, 10.116, 22.422], [6.322, 0.61, 16.085], [5.456, 10.475, 17.376], [3.615, 1.84, 16.337], [8.594, 6.163, 18.216], [7.57, 5.451, 17.102], [4.434, 7.745, 21.542], [6.313, 1.321, 25.454], [9.326, 2.841, 21.016], [3.293, 3.906, 14.54], [0.738, 3.558, 24.281], [7.706, 1.017, 13.283], [9.55, 1.214, 21.35], [6.736, 7.478, 15.078]]}, "structure_after_r2SCAN": {"cell_angstrom": [10.5, 10.5, 35.0], "elements": "O Si O O O Si Si Si Si O O Si O O Si O O Si O O O Si O O O O O Si Si Si O O O O O Si O Si O Si O O O Si Si O O O Si Si O O Si O Si O O O O O O Si O O Si O O O O O O Si Hf O O Hf O Hf O Hf O O Hf O Hf O O O O O Hf Hf Hf O O Hf O O O Hf O Hf O Hf O O O O Hf Hf Hf Hf O Hf O O O Hf O O O O O Hf O Hf O O O O Hf O O O O Hf O O O O O Hf O O O O O Tc Tc O O O Tc O O O O O Tc O O O O O O Tc O O O O O O O Tc O O Tc Tc O O Tc O O O O Tc O O Tc O O O O O O O Tc O", "tags": "000101101000011110101101111000110100010111000001100111101000011001010111222211211122221111112221221122221111221112222112212122111112211121222211111111111111111111111111111111111111111111111111111111", "positions_angstrom": [[9.705, 2.914, 5.111], [5.353, 4.503, 6.522], [2.316, 9.972, 5.635], [6.192, 3.562, 10.402], [0.91, 6.389, 7.451], [9.172, 6.118, 11.685], [6.16, 0.626, 13.015], [0.956, 6.766, 5.852], [1.497, 7.15, 11.439], [6.154, 0.969, 7.717], [7.594, 1.298, 5.549], [10.492, 2.656, 8.261], [0.578, 3.699, 7.166], [7.514, 8.513, 10.106], [4.916, 2.644, 10.849], [1.482, 7.285, 9.815], [2.511, 10.364, 10.016], [9.18, 1.547, 5.887], [5.543, 10.033, 9.742], [6.654, 5.392, 6.142], [1.153, 3.806, 11.521], [0.795, 9.943, 11.597], [1.204, 1.643, 8.639], [10.037, 10.216, 12.595], [8.028, 6.798, 12.614], [5.395, 1.71, 12.077], [9.102, 4.521, 11.826], [7.882, 5.614, 7.148], [3.874, 9.891, 6.172], [2.011, 6.292, 8.637], [0.115, 6.642, 12.108], [6.377, 6.179, 9.814], [5.508, 2.968, 6.004], [2.6, 6.001, 11.749], [10.183, 0.298, 5.538], [0.75, 9.684, 6.101], [4.953, 0.424, 5.469], [7.678, 7.099, 9.426], [9.308, 1.839, 7.486], [2.473, 4.561, 10.988], [0.06, 10.003, 10.129], [3.749, 3.652, 11.306], [0.666, 5.363, 5.029], [6.073, 1.426, 6.151], [3.725, 6.947, 6.334], [9.153, 5.271, 6.303], [5.13, 4.514, 8.143], [2.281, 4.868, 9.381], [10.123, 3.447, 11.187], [10.303, 4.247, 5.844], [4.221, 5.457, 5.877], [9.939, 3.367, 9.582], [1.139, 0.065, 9.041], [7.967, 0.413, 10.835], [6.314, 4.657, 9.241], [3.804, 10.355, 7.736], [9.741, 2.071, 11.87], [2.442, 7.147, 5.398], [4.506, 8.368, 6.097], [0.769, 9.697, 7.734], [0.193, 8.203, 5.635], [6.791, 9.787, 10.708], [6.194, 9.692, 12.227], [7.91, 7.113, 7.798], [4.909, 0.551, 8.686], [1.632, 8.636, 12.042], [7.689, 4.542, 8.369], [4.415, 1.837, 9.535], [3.37, 6.848, 7.931], [2.016, 0.568, 11.267], [8.99, 6.471, 10.121], [8.859, 0.783, 12.162], [0.832, 6.824, 29.994], [0.823, 2.822, 28.426], [0.831, 5.347, 28.611], [4.329, 1.57, 30.007], [9.379, 7.497, 17.601], [2.518, 10.291, 25.037], [2.581, 5.673, 30.427], [0.791, 2.61, 26.247], [4.358, 3.806, 24.751], [4.697, 7.256, 19.422], [6.079, 4.233, 28.9], [6.081, 0.422, 30.433], [0.828, 1.567, 30.006], [7.827, 10.6, 28.612], [1.059, 3.96, 17.407], [2.49, 3.926, 26.724], [6.436, 6.778, 25.738], [6.498, 4.982, 14.276], [4.433, 7.873, 26.16], [4.562, 2.597, 26.328], [7.83, 6.823, 29.997], [4.326, 8.071, 28.419], [0.829, 10.602, 28.605], [0.855, 7.748, 26.333], [2.578, 2.864, 30.381], [7.825, 2.823, 28.421], [7.534, 10.365, 16.427], [5.859, 6.546, 21.046], [6.082, 8.113, 30.374], [7.829, 1.572, 30.005], [4.33, 10.598, 28.618], [2.579, 4.232, 28.905], [0.817, 9.089, 24.818], [0.874, 1.118, 24.821], [2.63, 6.73, 26.551], [1.55, 4.069, 20.494], [6.079, 9.485, 28.902], [9.578, 9.488, 28.891], [7.75, 8.113, 26.297], [2.658, 5.199, 25.121], [4.13, 5.142, 20.797], [4.33, 6.818, 30.002], [2.573, 8.116, 30.372], [9.572, 2.868, 30.383], [7.825, 8.073, 28.412], [7.747, 9.522, 22.572], [1.561, 7.495, 21.82], [9.58, 5.678, 30.425], [4.329, 5.347, 28.612], [2.96, 1.41, 26.116], [9.58, 8.118, 30.362], [5.955, 5.13, 24.6], [4.326, 2.819, 28.422], [2.578, 9.484, 28.897], [7.888, 2.637, 18.849], [7.814, 4.165, 24.847], [9.373, 1.509, 26.282], [6.067, 9.099, 26.82], [7.767, 2.839, 26.32], [9.581, 0.424, 30.422], [6.08, 5.672, 30.425], [9.595, 9.256, 26.772], [9.662, 4.031, 26.738], [9.762, 10.436, 25.103], [2.575, 0.421, 30.426], [4.153, 9.157, 24.707], [7.829, 5.35, 28.609], [0.832, 8.072, 28.408], [6.076, 2.864, 30.376], [9.578, 4.235, 28.906], [9.382, 6.736, 26.166], [5.811, 10.339, 22.734], [8.876, 1.02, 23.439], [4.2, 10.141, 20.565], [6.056, 4.075, 26.812], [6.536, 6.562, 13.701], [2.88, 4.165, 21.52], [6.408, 2.371, 21.224], [9.285, 2.815, 16.572], [8.409, 0.383, 20.928], [9.776, 5.27, 24.9], [6.779, 4.934, 20.032], [0.633, 9.302, 19.933], [1.876, 6.948, 19.078], [5.116, 2.918, 18.905], [7.339, 7.324, 19.441], [2.24, 3.765, 15.909], [3.521, 5.204, 17.727], [9.756, 6.88, 20.31], [9.387, 4.841, 18.802], [0.897, 6.282, 24.885], [3.402, 7.85, 16.986], [2.517, 9.226, 26.767], [4.27, 9.683, 22.16], [6.996, 7.966, 21.887], [3.464, 2.615, 21.81], [6.487, 2.383, 16.368], [9.707, 8.925, 22.29], [8.104, 9.216, 24.549], [5.431, 0.489, 14.45], [1.215, 2.92, 14.881], [9.966, 3.273, 18.018], [0.558, 1.224, 21.632], [-0.086, 1.984, 18.987], [0.209, 8.113, 21.032], [3.377, 6.808, 18.301], [4.257, 6.35, 24.768], [9.16, 5.714, 23.442], [6.525, 3.193, 19.757], [2.421, 4.923, 23.015], [6.048, 5.508, 22.709], [5.149, 6.841, 12.801], [2.825, 10.364, 22.873], [6.126, 0.756, 16.168], [4.964, 10.784, 17.299], [3.574, 2.789, 16.19], [8.396, 6.424, 18.412], [7.412, 5.762, 17.229], [4.347, 7.966, 22.1], [6.228, 1.645, 25.915], [9.147, 3.139, 21.482], [2.674, 5.156, 15.094], [0.632, 3.858, 24.725], [7.728, 1.018, 13.309], [9.43, 1.523, 21.802], [6.606, 7.639, 14.99]]}, "run_times": ["melt and quench of 2 cells with the learned potential PET-MAD, 64 runs (198 atoms): 2,517 to 8,341 s each on 4 vCPUs (AMD EPYC, Intel Xeon).", "r²SCAN relaxation, 91 runs (198 atoms): 390 to 1,770 s each on 16 vCPUs (AMD EPYC, Intel Xeon).", "HSE06 single point (198 atoms): 1,706 s on 16 vCPUs (AMD EPYC).", "r²SCAN relaxation, 2 runs (198 atoms): 1,779 to 1,845 s each on 16 vCPUs (AMD EPYC, Intel Xeon)."]}